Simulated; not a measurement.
{"subject": "A step of wet etching: the Si–H bond of Si(SiH₃)(SnH₃)(OH)–H, attacked in water by F⁻, with 3 further water molecules", "context": "The cluster is a free molecule that stands for one site of SiGeSn, with no lattice to hold it. The etchant is met in ammonium fluoride and buffered HF. Clusters and etchants are crossed systematically, so this needn't be a workable etch, and one step's rate isn't a film's etch rate.", "cluster_smiles": "O[Si:1]([SiH3])([SnH3])[H:2]", "etchant_smiles": "[F-:3]", "numbered_atoms": "1 is the centre, 2 leaves it, and 3 or an atom like it attacks. Protons on N, O, S and halogens are free to move, so the names are of the starting forms.", "total_charge": -1, "method": {"search": "A learned potential (OrbMol-v2), with a correction for the solvent that we fitted to DFT, searched at random for the complexes, intermediates and saddles, with protons passing directly or by way of the other molecules. It kept only paths on which the named etchant breaks the named bond, though a water may bind the centre too, and which leave the cluster's other bonds whole. So an attack by another of the molecules, on another bond or on a capping group may be faster. Most of that search ran on a quicker network that we taught to copy the potential, which then refined the lowest. All structures are closed shells, so no path by way of radicals, or of the solid's own electrons and holes, was searched.", "structures_and_vibrations": "B3LYP-D4 in PySCF, in a C-PCM continuum of water with SMD's radii (but at least 2 Å for metals), then converged the lowest candidates, followed each saddle downhill to both its ends by relaxations in short steps, and gave the vibrations, by differences of its forces. Its basis is def2-SVP on H to F, and def2-TZVP on heavier atoms without the main groups' f functions, with diffuse functions on N, chalcogens and halogens. Every structure, vibration and energy here is from DFT or beyond. ", "energies": "Final energies are single points by PySCF, in the def2-TZVPD basis with density fitting, in SMD's continuum of water at 25 °C, with SMD18's radii for Br and I and at least 2 Å for each metal. Elements past Kr have def2's scalar-relativistic core potentials, and there is no other relativity, no spin–orbit coupling and no counterpoise correction. The second continuum is C-PCM, with 1.2 times the van der Waals radii (1.32 Å for H, and at least 2.4 Å for metals) and no surface tensions. The values in a vacuum are on the same structures. There most ions with two or more negative charges don't bind their last electrons, which only the basis holds in. CCSD(T) is a composite estimate of its basis limit in a vacuum, with ωB97M-V's solvation energy added: Hartree–Fock in quadruple zeta, MP2's correlation extrapolated from triple and quadruple zeta (both by PySCF), and Psi4's DLPNO-CCSD(T) less its local MP2 in triple zeta, with its normal cut-offs, but for a tight one on pairs and looser ones on triples. The bases are jun-cc-pV(n+d)Z for H, B to F and Al to Cl, cc-pwCVnZ for the d block, and aug-cc-pwCVnZ less its highest diffuse shell for the heavier p block, with core potentials from Cu on. The d block's outer cores and the heavier p block's d shells are correlated, and other cores are frozen. On 14 small reactions of ours, the local approximation was 0.014 eV (0.6% of their mean size) from canonical CCSD(T) on average, and at most 0.04 eV (3%), and bound every complex a little too weakly.", "charges_and_bond_orders": "Charges, Wiberg's bond orders (both in intrinsic atomic orbitals) and frontier levels are ωB97M-V's in SMD. Atoms are numbered by their lines in that point's own structure, and angles are in degrees.", "free_energies": "A free energy adds to each method's energy the zero-point and thermal terms of a rigid rotor and harmonic oscillator, with Grimme's free-rotor entropy for soft modes, at 1 mol/L. Each state is the lowest arrangement that was found for it, with no symmetry number or entropy of conformers, so values are for one bond. Changes of conformer and of hydrogen bonds, the moves of protons away from an intermediate's centre or within the reactants' and products' complexes, and a metal's uptake of water are all taken to be fast.", "barriers_and_rates": "The barrier is the largest rise in free energy along the path, from the separate reactants, their complex, or any intermediate that is reached before that rise's top. B3LYP-D4, with estimated thermal terms, judges which minima off the path are so reached. But where such a minimum seemed deep enough to raise the barrier, and its way in lay within about 30 kJ/mol of that top, ωB97M-V at 25 °C settles it for all methods. Every method's barrier is along the path that is lowest by ωB97M-V, which needn't be its own lowest. Rates are Eyring's, with no tunnelling or recrossing. The continuum is that of pure water at 25 °C at every temperature, which is a rough stand-in for a hot or concentrated bath, and its own entropy is counted in the energy. Bringing molecules together costs a gas's entropy here, so a barrier from the separate reactants probably grows too fast with temperature, by roughly 15 kJ/mol in 100 K, and these rates give no reliable activation energy."}, "known_errors": "These calculations missed their check against measurements, in every method. On 31 measured rates of molecules in water, ωB97M-V's barriers are 13 kJ/mol (17%) off on average, which is over a hundredfold in rate. It orders 49 of 53 clearly different pairs of molecules' rates rightly, but its differences are about as far off as the measured ones are large. Against 19 etch rates of Si, Ge and their compounds, each taken as one site's barrier, it's 27 kJ/mol (30%) off, and orders only 16 of 21 clear pairs rightly, so it doesn't predict selectivities. Its 22 activation energies are 30 kJ/mol (51%) too low on average. No molecule tested an oxidation, fluoride's attack on Si, or any bond of Si or Ge but Si–O, and nothing tested HfO₂, ZrO₂, a low-k film or any III–V compound but AlN. For Si–Si and Si–H bonds, ωB97M-V's barriers are 4 kJ/mol (5%) off on average against five etch rates of silicon, in baths with no oxidant. In our own tests, three new searches in place of the one, with an earlier and less thorough way of following them up, moved 102 barriers by 4 kJ/mol (6%) on average, 13 of them by over 10, and by at most 26. Converging and vibrating the structures again in a triple-zeta basis on every atom moved 21 smaller cases' barriers by 1.2 kJ/mol (1.4%) on average, and by at most 4. The forces leave out the grid's response. Adding it, on a finer grid, moved 34 structures' free energies by 0.3 kJ/mol on average (0.4% of a typical barrier), and by at most 3.", "separate_reactants": {"about": "The zero of every level is the cluster alone at 1 mol/L, and the etchant together with its waters at 1 mol/L, each in the continuum.", "cluster": {"centre": "Si2", "centre's_charge": 0.63, "centre's_neighbours": [{"atoms": "Si2–H6", "group": "H, which leaves", "length_ang": 1.486, "bond_order": 0.93, "charge": -0.14}, {"atoms": "Si2–O1", "group": "OH", "length_ang": 1.676, "bond_order": 0.74, "charge": -0.91, "hydrogen_bonds_accepted": 0, "angle_from_the_leaving_atom": 104}, {"atoms": "Si2–Si3", "group": "SiH₃", "length_ang": 2.353, "bond_order": 0.96, "charge": 0.35, "angle_from_the_leaving_atom": 110}, {"atoms": "Si2–Sn4", "group": "SnH₃", "length_ang": 2.593, "bond_order": 0.93, "charge": 0.49, "angle_from_the_leaving_atom": 109}], "highest_filled_eV": -8.923, "lowest_empty_eV": 0.758}, "etchant_with_its_waters": {"molecules": "F⁻ + 3 H₂O", "highest_filled_eV": -11.043, "imaginary_modes_counted_as_real_per_cm": ["44i"]}}, "mechanism": "associative: the centre takes a new group, and the bond breaks afterwards", "lowest_path_found": [{"point": "the reactants' complex", "molecules": "Si₂SnH₈O + F⁻ + 3 H₂O", "free_energy_at_25_C_kJ_per_mol": {"ωB97M-V": 18.8, "PBE0-D3(BJ)": 14.9, "r²SCAN-D4": 12.8, "LC-ωPBE-D3(BJ)": 21.5, "ωB97M-V in C-PCM": 21.5}, "energy_without_thermal_terms_by_ωB97M-V_kJ_per_mol": -48.9, "centre": "Si2", "centre's_charge": 0.64, "centre's_neighbours": [{"atoms": "Si2–H5", "group": "H, which leaves", "length_ang": 1.488, "bond_order": 0.92, "charge": -0.14}, {"atoms": "Si2–O1", "group": "OH", "length_ang": 1.658, "bond_order": 0.77, "charge": -0.92, "hydrogen_bonds_accepted": 1, "angle_from_the_leaving_atom": 106}, {"atoms": "Si2–Si3", "group": "SiH₃", "length_ang": 2.352, "bond_order": 0.96, "charge": 0.35, "angle_from_the_leaving_atom": 109}, {"atoms": "Si2–Sn4", "group": "SnH₃", "length_ang": 2.596, "bond_order": 0.93, "charge": 0.46, "angle_from_the_leaving_atom": 108}]}, {"point": "held point 1", "what": "No clearly lower saddle was found for this part, in which Si2–F6 forms. So B3LYP-D4 held that bond at a series of lengths, and relaxed each structure from its neighbour, starting from an arrangement that the learned potential had searched for. This is that scan's highest point.", "scan's_lengths_ang": [1.85, 1.97, 2.12, 2.28, 2.44], "scan's_B3LYP-D4_energies_above_a_minimum_with_the_bond_whole_kJ_per_mol": [3.6, -0.7, -2.8, -4.2, -5.2], "free_energy_at_25_C_kJ_per_mol": {"ωB97M-V": 31.2, "PBE0-D3(BJ)": 39.0, "r²SCAN-D4": 34.6, "LC-ωPBE-D3(BJ)": 42.5, "ωB97M-V in C-PCM": 31.6}, "energy_without_thermal_terms_by_ωB97M-V_kJ_per_mol": -39.3, "centre": "Si2", "centre's_charge": 0.76, "centre's_neighbours": [{"atoms": "Si2–H5", "group": "H, which leaves", "length_ang": 1.487, "bond_order": 0.9, "charge": -0.18}, {"atoms": "Si2–O1", "group": "OH", "length_ang": 1.781, "bond_order": 0.56, "charge": -0.97, "hydrogen_bonds_accepted": 0, "angle_from_the_leaving_atom": 89}, {"atoms": "Si2–Si3", "group": "SiH₃", "length_ang": 2.359, "bond_order": 0.94, "charge": 0.32, "angle_from_the_leaving_atom": 122}, {"atoms": "Si2–Sn4", "group": "SnH₃", "length_ang": 2.61, "bond_order": 0.9, "charge": 0.39, "angle_from_the_leaving_atom": 120}, {"atoms": "Si2–F6", "group": "F", "length_ang": 1.845, "bond_order": 0.33, "charge": -0.63, "hydrogen_bonds_accepted": 2, "angle_from_the_leaving_atom": 85}]}, {"point": "intermediate 1", "what": "an adduct", "molecules": "Si₂SnH₈OF⁻ + 3 H₂O", "free_energy_at_25_C_kJ_per_mol": {"ωB97M-V": 29.0, "PBE0-D3(BJ)": 33.0, "r²SCAN-D4": 26.4, "LC-ωPBE-D3(BJ)": 40.5, "ωB97M-V in C-PCM": 21.4}, "energy_without_thermal_terms_by_ωB97M-V_kJ_per_mol": -41.9, "centre": "Si2", "centre's_charge": 0.8, "centre's_neighbours": [{"atoms": "Si2–H5", "group": "H, which leaves", "length_ang": 1.541, "bond_order": 0.77, "charge": -0.28}, {"atoms": "Si2–O1", "group": "OH", "length_ang": 1.717, "bond_order": 0.66, "charge": -0.87, "hydrogen_bonds_accepted": 1, "angle_from_the_leaving_atom": 89}, {"atoms": "Si2–Si3", "group": "SiH₃", "length_ang": 2.352, "bond_order": 0.94, "charge": 0.33, "angle_from_the_leaving_atom": 93}, {"atoms": "Si2–Sn4", "group": "SnH₃", "length_ang": 2.611, "bond_order": 0.89, "charge": 0.39, "angle_from_the_leaving_atom": 91}, {"atoms": "Si2–F6", "group": "F", "length_ang": 1.826, "bond_order": 0.36, "charge": -0.66, "hydrogen_bonds_accepted": 1, "angle_from_the_leaving_atom": 175}], "imaginary_modes_counted_as_real_per_cm": ["6i"]}, {"point": "saddle 1", "what": "Between the two ends of its descents, Si2–H5 breaks, H10 moves from O1 to O9, H19 moves from O8 to H5 and H22 moves from O9 to O8.", "unstable_mode_per_cm": "610i", "that_mode_mostly_changes": ["O8–H19", "H5–H19"], "free_energy_at_25_C_kJ_per_mol": {"ωB97M-V": 88.1, "PBE0-D3(BJ)": 78.6, "r²SCAN-D4": 63.9, "LC-ωPBE-D3(BJ)": 94.9, "ωB97M-V in C-PCM": 79.6}, "energy_without_thermal_terms_by_ωB97M-V_kJ_per_mol": 29.5, "centre": "Si2", "centre's_charge": 1.01, "centre's_neighbours": [{"atoms": "Si2–H5", "group": "H₂, which leaves", "length_ang": 2.066, "bond_order": 0.19, "charge": -0.29}, {"atoms": "Si2–O1", "group": "OH", "length_ang": 1.654, "bond_order": 0.76, "charge": -0.93, "hydrogen_bonds_accepted": 0, "angle_from_the_leaving_atom": 89}, {"atoms": "Si2–Si3", "group": "SiH₃", "length_ang": 2.342, "bond_order": 0.93, "charge": 0.33, "angle_from_the_leaving_atom": 71}, {"atoms": "Si2–Sn4", "group": "SnH₃", "length_ang": 2.582, "bond_order": 0.9, "charge": 0.43, "angle_from_the_leaving_atom": 79}, {"atoms": "Si2–F6", "group": "F", "length_ang": 1.679, "bond_order": 0.52, "charge": -0.63, "hydrogen_bonds_accepted": 0, "angle_from_the_leaving_atom": 173}], "other_changing_bonds": [{"atoms": "H5–H19", "length_ang": 0.972, "bond_order": 0.51}, {"atoms": "O8–H19", "length_ang": 1.297, "bond_order": 0.36}]}, {"point": "the products' complex", "molecules": "Si₂SnH₆OF⁻ + H₂ + 3 H₂O", "free_energy_at_25_C_kJ_per_mol": {"ωB97M-V": -41.9, "PBE0-D3(BJ)": -34.2, "r²SCAN-D4": -50.1, "LC-ωPBE-D3(BJ)": -29.6, "ωB97M-V in C-PCM": -48.8}, "energy_without_thermal_terms_by_ωB97M-V_kJ_per_mol": -85.0, "centre": "Si2", "centre's_charge": 1.1, "centre's_neighbours": [{"atoms": "Si2–H5", "group": "H₂, which leaves", "length_ang": 3.561, "bond_order": 0, "charge": 0.0}, {"atoms": "Si2–O1", "group": "O", "length_ang": 1.588, "bond_order": 1.0, "charge": -1.07, "hydrogen_bonds_accepted": 2}, {"atoms": "Si2–Si3", "group": "SiH₃", "length_ang": 2.364, "bond_order": 0.91, "charge": 0.29}, {"atoms": "Si2–Sn4", "group": "SnH₃", "length_ang": 2.613, "bond_order": 0.87, "charge": 0.38}, {"atoms": "Si2–F6", "group": "F", "length_ang": 1.659, "bond_order": 0.56, "charge": -0.61, "hydrogen_bonds_accepted": 0}]}], "barrier": {"at_25_C_kJ_per_mol": {"ωB97M-V": 88.1, "PBE0-D3(BJ)": 78.6, "r²SCAN-D4": 63.9, "LC-ωPBE-D3(BJ)": 94.9, "ωB97M-V in C-PCM": 79.6}, "range_over_the_methods_kJ_per_mol": 31.0, "that_range_as_percent_of_ωB97M-V's_barrier": 35, "by_ωB97M-V_it_runs": "from the separate reactants to saddle 1", "its_parts_by_ωB97M-V_kJ_per_mol": {"energy_in_a_vacuum": -63.0, "the_continuum": 92.5, "zero_point_energy": -2.6, "thermal_enthalpy": -4.7, "minus_T_times_entropy": 65.9}, "the_same_rise_by_the_structures'_B3LYP-D4_kJ_per_mol": 95.9}, "rates": [{"celsius": 25, "barrier_by_ωB97M-V_kJ_per_mol": 88.1, "log10_of_the_rate_per_second_with_1_mol_per_L_of_etchant": {"ωB97M-V": -2.6, "PBE0-D3(BJ)": -1.0, "r²SCAN-D4": 1.6, "LC-ωPBE-D3(BJ)": -3.8, "ωB97M-V in C-PCM": -1.1}, "log10_of_the_dilute_rate_constant_from_the_separate_reactants_by_ωB97M-V_L_per_mol_s": -2.6}, {"celsius": 80, "barrier_by_ωB97M-V_kJ_per_mol": 99.7, "log10_of_the_rate_per_second_with_1_mol_per_L_of_etchant": {"ωB97M-V": -1.9, "PBE0-D3(BJ)": -0.5, "r²SCAN-D4": 1.7, "LC-ωPBE-D3(BJ)": -2.9, "ωB97M-V in C-PCM": -0.6}}], "net_reaction": {"about": "That bond's reaction with the neutral reagent, between separate molecules in the continuum with no explicit water, each at 1 mol/L but for water, which is pure. Against eight measured equilibria, ωB97M-V's net reactions are 28 kJ/mol (109%) too favourable for the four in which HF replaces a borate's OH, and 6 (47%) off on average for the rest. Against the NBS tables (Wagman et al., J. Phys. Chem. Ref. Data 11, Suppl. 2, 1982), ωB97M-V in SMD hydrates a lone HF 14 kJ/mol (43%) too weakly, and a water 4 kJ/mol (16%) too strongly, which by itself makes the side with HF too high.", "smiles": "F + O[SiH]([SiH3])[SnH3] >> O[Si](F)([SiH3])[SnH3] + [H][H]", "free_energy_at_25_C_kJ_per_mol": {"ωB97M-V": -108.0, "PBE0-D3(BJ)": -96.8, "r²SCAN-D4": -112.2, "LC-ωPBE-D3(BJ)": -102.0, "CCSD(T)": -104.6, "ωB97M-V in C-PCM": -111.5}, "energy_without_thermal_terms_by_ωB97M-V_kJ_per_mol": -103.9}, "other_saddles_or_held_points": {"about": "These are the structures' own B3LYP-D4 energies, with no thermal terms, above the reactants' complex. None is on the paths above.", "list": [{"between": ["the reactants' complex", "a side reaction's product"], "is_a_saddle": true, "energy_kJ_per_mol": 51.4, "changing_bonds_ang": ["Si–Sn 2.72", "Si–O 2.09", "F–H 1.38", "O–H 1.05"]}, {"between": ["intermediate 1", "a side reaction's product"], "is_a_saddle": true, "energy_kJ_per_mol": 78.4, "changing_bonds_ang": ["Si–F 2.64", "Sn–F 2.81"]}, {"between": ["intermediate 1", "an intermediate with the bond broken and a new group on the centre"], "is_a_saddle": false, "energy_kJ_per_mol": 93.3, "changing_bonds_ang": ["Si–H 3.02"]}, {"between": ["the products' complex", "an intermediate with the bond broken and a new group on the centre"], "is_a_saddle": true, "energy_kJ_per_mol": 109.9, "changing_bonds_ang": ["H–H 2.31"]}]}, "starts_in_the_search": 27621, "series": ["Si(SiH₃)(OH)R–H, in which what changes is the group R on the centre", "Si(SiH₃)(SnH₃)(OH)–H with each etchant"], "structures_ang": {"the separate cluster": ["O 0.181 2.205 0.418", "Si -0.113 0.792 -0.434", "Si -2.020 -0.322 0.376", "Sn 1.940 -0.792 -0.400", "H 0.368 2.132 1.366", "H -0.350 1.253 -1.826", "H -2.270 -1.538 -0.446", "H -1.803 -0.744 1.786", "H -3.230 0.543 0.328", "H 3.353 -0.014 -0.996", "H 2.283 -1.332 1.196", "H 1.662 -2.184 -1.368"], "the reactants' complex": ["O 1.418 -0.165 -0.952", "Si 0.849 1.318 -0.478", "Si -0.424 2.366 -2.156", "Sn -0.564 1.181 1.695", "H 2.048 2.152 -0.191", "F -0.217 -2.050 -0.911", "O 2.915 -1.572 1.015", "O -2.664 -1.128 -0.884", "O 0.402 -2.795 1.511", "H 0.748 -0.935 -0.980", "H 0.357 2.566 -3.408", "H -0.876 3.699 -1.669", "H -1.627 1.558 -2.484", "H -2.222 0.844 1.371", "H -0.017 -0.039 2.778", "H -0.535 2.672 2.556", "H 2.119 -2.076 1.297", "H 0.116 -2.534 0.592", "H -1.732 -1.474 -0.891", "H 2.559 -1.014 0.292", "H 0.008 -2.122 2.088", "H -2.663 -0.451 -0.191"], "held point 1": ["O -1.795 2.738 0.802", "Si -1.009 1.139 0.815", "Si -2.949 -0.156 0.456", "Sn 0.500 1.587 -1.267", "H -0.487 1.422 2.178", "F -0.130 -0.475 0.973", "O 0.295 -2.314 -0.995", "O 2.980 -2.583 -0.147", "O 2.554 -0.289 1.468", "H 2.072 -2.586 -0.521", "H -3.363 -0.881 1.695", "H -2.740 -1.203 -0.585", "H -4.127 0.653 0.024", "H 0.118 3.046 -2.124", "H 0.446 0.352 -2.482", "H 2.191 1.733 -0.911", "H 0.305 -1.769 -1.798", "H 2.796 0.467 0.910", "H 2.965 -1.798 0.443", "H 0.079 -1.672 -0.284", "H 1.580 -0.355 1.360", "H -2.282 2.946 -0.010"], "intermediate 1": ["O -0.886 0.200 1.494", "Si -1.119 -0.387 -0.103", "Si -2.977 -1.708 -0.678", "Sn 0.543 -0.047 -2.088", "H -1.850 0.925 -0.447", "F -0.144 -1.847 0.399", "O 2.758 1.424 0.765", "O 0.466 2.528 1.826", "O 2.428 -1.326 1.277", "H -0.101 1.725 1.701", "H -4.074 -1.568 0.327", "H -2.741 -3.173 -0.836", "H -3.539 -1.217 -1.972", "H 1.649 1.281 -1.901", "H -0.287 0.355 -3.560", "H 1.577 -1.368 -2.528", "H 2.606 1.454 -0.194", "H 2.531 -0.362 1.106", "H 0.084 3.200 1.241", "H 1.961 1.872 1.145", "H 1.530 -1.539 0.954", "H -0.416 -0.422 2.070"], "saddle 1": ["O 0.070 -0.568 -2.346", "Si -1.171 0.044 -1.439", "Si -1.367 2.374 -1.325", "Sn -1.750 -1.314 0.680", "H 0.228 0.775 -0.106", "F -2.418 -0.376 -2.483", "O 0.997 -0.329 3.426", "O 2.082 0.076 0.997", "O 2.395 -1.339 -1.208", "H 0.926 -0.817 -1.905", "H -0.102 3.033 -1.749", "H -2.461 2.943 -2.171", "H -1.653 2.765 0.082", "H -0.510 -2.453 1.047", "H -3.222 -2.216 0.590", "H -1.894 -0.293 2.062", "H 1.415 -0.175 2.532", "H 0.046 -0.353 3.241", "H 1.024 0.497 0.377", "H 2.663 0.853 1.008", "H 2.334 -2.278 -0.979", "H 2.366 -0.849 -0.330"], "the products' complex": ["O 0.564 -0.414 1.194", "Si 1.433 -0.751 -0.091", "Si 0.553 -2.520 -1.389", "Sn 1.914 1.340 -1.583", "H -1.385 0.844 -1.574", "F 2.946 -1.272 0.343", "O -1.906 -1.327 1.400", "O -0.013 2.089 1.805", "O -2.707 1.310 1.998", "H -2.543 0.358 1.820", "H 1.474 -2.879 -2.504", "H 0.317 -3.747 -0.576", "H -0.745 -2.112 -1.990", "H 1.245 1.194 -3.167", "H 1.251 2.796 -0.935", "H 3.596 1.655 -1.820", "H -1.774 0.961 -0.931", "H 0.248 1.146 1.571", "H 0.218 2.602 1.015", "H -0.948 -1.031 1.335", "H -1.806 1.701 1.933", "H -1.931 -1.942 2.148"]}, "run_times": ["search by a learned potential (OrbMol-v2) plus a model of solvation, 8 runs (10 to 22 atoms): 74 to 1,062 s each on 16 vCPUs (AMD EPYC, Intel Xeon).", "convergence of saddles, with the descents to their ends, by B3LYP-D4 in C-PCM water, in PySCF, 20 runs (22 atoms): 38 to 1,449 s each on 8 vCPUs (AMD EPYC, Intel Xeon).", "relaxation of the lowest candidates by B3LYP-D4 in C-PCM water, in PySCF, 5 runs (22 atoms): 306 to 414 s each on 8 vCPUs (AMD EPYC, Intel Xeon).", "relaxed scan of a bond by B3LYP-D4 in C-PCM water, in PySCF (22 atoms): 158 s on 8 vCPUs (Intel Xeon).", "vibrations by B3LYP-D4 in C-PCM water, in PySCF, 5 runs (22 atoms): 338 to 596 s each on 16 vCPUs (AMD EPYC, Intel Xeon).", "def2-TZVPD single points in PySCF, in four functionals in SMD water, and in ωB97M-V also in C-PCM and a vacuum, 12 runs (2 to 22 atoms): 5 to 586 s each on 4 vCPUs (AMD EPYC, Intel Xeon).", "relaxation of the lowest candidates by B3LYP-D4 in C-PCM water, in PySCF, 5 runs (2 to 12 atoms): 12 to 172 s each on 4 vCPUs (AMD EPYC, Intel Xeon).", "vibrations by B3LYP-D4 in C-PCM water, in PySCF, 5 runs (2 to 12 atoms): 4 to 258 s each on 4 vCPUs (AMD EPYC, Intel Xeon).", "search by a learned potential (OrbMol-v2) plus a model of solvation, 2 runs (2 atoms): 11 to 13 s each on 4 vCPUs (AMD EPYC)."]}